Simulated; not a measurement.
{"formula": "CdZn3S4", "space_group": "P-43m", "property": "point defect", "of": {"defect": "interstitial Zn"}, "method": {"name": "HSE06 supercell at one k-point, with the atoms held where r²SCAN left them after a search in PBEsol, and corrected for its size", "program": "VASP 6.6.1, with our DFT code for the band gap and the permittivities, and pydefect 0.10.1 for the correction", "known_error": "This sort of defect wasn't checked systematically, but donors' levels deeper than 0.1 eV were 0.3 eV from measured ones on average, and anion vacancies' 0.5 eV."}, "notes": ["Charges from +2 to 0 were calculated, in a supercell of 48 atoms whose images lie 9.5 Å apart. There, at one mean-value k-point, away from Γ, VASP relaxed seven defect structures with PBEsol, and then, with r²SCAN, the best at each charge that the defect held. A relaxation stops, often at its first step in the second functional, once it is predicted to gain under 4 meV more in the first or 8 meV in the second, and that gain is counted. One that runs out of steps may have up to 50 meV left. The size correction (after Kumagai and Oba) uses a static permittivity of 8.8.", "Only its likeliest places were calculated, so a lower one may have been missed. Only the nearest neighbours are listed, so longer bonds may be left out.", "The remaining notes are on the crystal's structure and ground state.", "The gap in r²SCAN is typically 20 to 30% too narrow, by our tests."], "caution": "Some of these results are doubtful; see the notes after them.", "structure": {"cell": {"a": 5.511}, "sites": [["Cd", "1a", 0, 0, 0], ["Zn", "3c", 0, 0.5, 0.5], ["S", "4e", 0.2625, 0.2625, 0.2625]], "relaxed_in": "r²SCAN", "starting_structure": "a calculated one from the Materials Project"}, "values": {"host_band_gap_eV": 2.94, "stable_charges": null, "transition_levels": [{"charges": "+2/0", "above_valence_band_eV": null, "below_conduction_band_eV": null}]}, "ground_state": {"method": "r²SCAN", "program": "our DFT code", "energy_above_hull_meV_per_atom": 18, "magnetic_order": "none"}, "notes_on_the_results": {"notes": ["VASP then ran HSE06 on two of the defect's structures and on the perfect cell, with the atoms held. Those are the states that were stable in r²SCAN or might become so, and the hybrid hasn't tested any other charge. The valence-band top is the perfect cell's highest level, moved by r²SCAN's step from its k-point to the true top, and the gap of 2.9 eV is HSE06's by our DFT code.", "As the Fermi level rises through the gap, the defect's charge seems to go from +2 to 0. (+2/0) isn't settled: at a charge of +1, the search for a trapped electron found only one that has at most a quarter of its orbital on any one atom, and whose depth this method can't give. Such a carrier can still be a small polaron that one atom shares with its neighbours. By r²SCAN or r²SCAN+rVV10, with the self-interaction taken out, most that we examined had over two thirds of their orbital on seven atoms. Whatever that state's energy, the charges +2 and 0 cross 2.72 eV above the valence-band top and 0.21 eV below the conduction-band bottom. The charge of 0 may not be stable at all, since the state at a charge of +1 may lie lower. No negative state was found to be stable in the gap.", "Counting from the valence-band top, the study from r²SCAN's energies, in the same gap, has (+2/0) unsettled at 2.62 eV.", "At a charge of +2, it has 4 S at 2.30 Å. At a charge of 0, it has 4 S at 2.65 Å, 4 Zn at 2.73 to 2.78 Å and 2 Cd at 2.77 Å.", "No run was made at a negative charge, since the search stops where PBEsol shows no level of the defect's own for more electrons, so such a state isn't ruled out.", "HSE06 often makes so wide a gap too narrow, by a few tenths of an eV or, in the widest, by over 2 eV, so levels may lie further from one edge or both than is given, and one just inside the true gap may be missed."]}, "run_times": {"this_property": ["Our DFT code, r²SCAN single point (8 atoms, 54 k-points): 9 s on 4 vCPUs (Intel Xeon).", "Our DFT code, HSE06 single point with band energies (8 atoms, 54 k-points, bands at 1 k-point): 18 s on 16 vCPUs (AMD EPYC).", "Our DFT code, r²SCAN single point with band energies (8 atoms, 108 k-points, bands at 4 k-points): 9 s on 4 vCPUs (AMD EPYC).", "Our DFT code, r²SCAN DFPT Γ-point phonons, permittivity and Born charges with their ground state (8 atoms, 5×5×5 k-mesh, further k-points of its own for the field's response): 16 s on 16 vCPUs (AMD EPYC).", "pydefect, finite-size charge corrections, 11 runs: 2 to 3 s each on 4 vCPUs (AMD EPYC), summing to 27 s.", "Its runs, timed or not, include those on the perfect crystal, and the semilocal search for the defect's structures."]}}